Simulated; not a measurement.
{"formula": "AgBi2ScS5", "space_group": "Cmc2_1", "property": "relaxed structure and formation energy", "method": {"name": "r²SCAN", "program": "dft", "known_error": "On compounds other than oxides and halides in our tests, it missed measured formation enthalpies by 0.06 eV per atom and volumes by 1.6% on average. Its competing phases and elements may have used any of our builds. Put on one zero, their energies agreed within 0.13 meV per atom in nine of ten, but about one magnetic run in fifty ended in another state."}, "notes": ["A learned potential took the relaxation's first steps, and DFT finished it. No distortion of lower symmetry was looked for, except any that an order of spins or orbitals brings, so the crystal may be unstable against one.", "The values with spin–orbit coupling rest on a further run, with no atom moved. All the others leave it out. In our tests on four compounds of Pb, formation energies lay 0.12 eV per atom below measured enthalpies on average without the coupling, and 0.03 below with it.", "The hull is built from a list of measured and predicted phases of these elements, in the same method. Most of those were relaxed by a learned potential and then loosely by DFT, which in a few left the potential's cell as it was.", "In our tests the cohesive energies of 22 transition metals missed by 0.4 eV per atom on average, and a compound carries its elements' errors in proportion.", "Without spin–orbit coupling, which lowers free atoms of Tl, Pb, Bi and Po, the cohesive energy is too high.", "A label such as Bi1 counts that element's sites, in the structure's order.", "Our list of phases has no other structure of this formula, so none was compared.", "r²SCAN puts Cu's and Ag's filled d levels too high, so such a compound's gap is typically 0.6 to 1.1 eV too narrow, and can close.", "With spin–orbit coupling a gap in r²SCAN is usually too narrow, so it needn't be nearer the real one than the gap without."], "values": {"formation_energy_eV_per_atom": -0.805, "energy_above_hull_meV_per_atom": 68, "cohesive_energy_eV_per_atom": 3.72, "band_gap_eV": 1.15, "gap_is_direct": true, "least_direct_gap_eV": 1.15, "density_g_per_cm3": 5.66, "volume_Å3_per_atom": 23.83, "magnetic_order": "none", "formation_energy_with_spin_orbit_eV_per_atom": -0.738, "band_gap_with_spin_orbit_eV": 0.76, "least_direct_gap_with_spin_orbit_eV": 0.76, "dimensions_of_bonding": 3, "is_polar": true, "nearest_neighbours_Å": {"Ag–S": 2.47, "Sc–S": 2.52, "Bi–S": 2.64}, "neighbours": {"Ag": "5 S (4 at 2.47 to 2.61 and 1 at 3.28 Å) and 2 Sc at 3.25 Å [distorted AgS₅ trigonal bipyramid; 1 more S at 3.87 Å]", "Bi1": "6 S at 2.65 to 3.23 Å", "Bi2": "6 S at 2.64 to 3.21 Å", "Sc": "6 S at 2.52 to 2.75 Å and 2 Ag at 3.25 Å [ScS₆ octahedron, angles 81 to 102°]", "S1": "1 Ag at 2.47 Å and 4 Bi (2 at 2.73 and 2 at 3.21 Å)", "S2": "1 Sc at 2.63 Å, 2 Bi at 2.64 Å and 1 Ag at 3.28 Å", "S3": "2 Sc at 2.52 Å, 1 Ag at 2.61 Å and 1 Bi at 3.23 Å", "S4": "3 Bi (1 at 2.72 and 2 at 2.94 Å) and 2 Sc at 2.75 Å", "S5": "2 Ag at 2.56 Å, 1 Sc at 2.61 Å and 2 Bi at 2.65 and 2.99 Å"}, "shortest_distances_of_other_pairs_Å": {"Bi–Sc": 3.62, "Ag–Ag": 3.89, "Bi–Bi": 3.89, "Sc–Sc": 3.89}, "lowest_mixture_of_other_formulas": [{"formula": "AgBi3S5", "space_group": "C2/m", "share_of_atoms": 0.667, "formation_energy_eV_per_atom": -0.383, "structure_is_from": "the Materials Project"}, {"formula": "Sc2S3", "space_group": "Fddd", "share_of_atoms": 0.185, "formation_energy_eV_per_atom": -2.197, "structure_is_from": "the Materials Project"}, {"formula": "AgScS2", "space_group": "R3m", "share_of_atoms": 0.148, "formation_energy_eV_per_atom": -1.428, "structure_is_from": "the Materials Project"}], "energy_above_that_mixture_meV_per_atom": 68}, "structure": {"cell": {"a": 3.892, "b": 16.383, "c": 13.454}, "sites": [["Ag", "4a", 0, 0.0633, 0], ["Bi", "4a", 0, 0.3775, 0.1939], ["Bi", "4a", 0, 0.3945, 0.7905], ["Sc", "4a", 0, 0.2858, 0.4385], ["S", "4a", 0, 0.0089, 0.6615], ["S", "4a", 0, 0.126, 0.4204], ["S", "4a", 0, 0.2152, 0.058], ["S", "4a", 0, 0.2287, 0.795], ["S", "4a", 0, 0.4371, 0.3769]], "relaxed_in": "r²SCAN", "before_relaxation": {"source": "a calculated one from the Alexandria database", "space_group": "Cmc2_1", "cell": {"a": 3.905, "b": 16.281, "c": 13.728}, "sites": [["Ag", "4a", 0, 0.07, 0], ["Bi", "4a", 0, 0.368, 0.1884], ["Bi", "4a", 0, 0.4101, 0.7865], ["Sc", "4a", 0, 0.2776, 0.4264], ["S", "4a", 0, 0.0116, 0.6557], ["S", "4a", 0, 0.1187, 0.4135], ["S", "4a", 0, 0.2262, 0.0438], ["S", "4a", 0, 0.2364, 0.7837], ["S", "4a", 0, 0.4309, 0.3743]]}}, "notes_on_the_results": {"notes": ["Through its 5 S, Ag shares edges with 2 Bi and 2 Sc, and corners with 2 Ag (Ag–S–Ag 99°), 7 Bi and 1 Sc. Through its 6 S, Bi1 shares faces with 1 Bi and 1 Sc, edges with 2 Bi, and corners with 5 Ag, 4 Bi (Bi–S–Bi 126 to 138°) and 4 Sc. Through its 6 S, Bi2 shares a face with 1 Bi, edges with 2 Ag, 2 Bi and 2 Sc, and corners with 2 Ag, 4 Bi (Bi–S–Bi 126 to 138°) and 1 Sc. Through its 6 S, Sc shares a face with 1 Bi, edges with 2 Ag, 2 Bi and 2 Sc, and corners with 1 Ag and 5 Bi.", "The formation energy is relative to fcc Ag, rhombohedral Bi, hcp Sc (ferromagnetic in r²SCAN, unlike the real metal; the moments lower that metal by about 40 meV per Sc atom) and orthorhombic S₈.", "No moments survive from a start with parallel spins.", "The band gap is direct, at Γ."]}, "run_times": {"relaxation_and_ground_state": ["The learned potential PET-MAD, first guess at the structure, which DFT may not use (18 atoms): 14 s on 4 vCPUs (AMD EPYC).", "r²SCAN single point, 2 runs (18 atoms): 16 s (20 k-points) and 31 s (24 k-points, spin-polarised) on 4 vCPUs (AMD EPYC).", "r²SCAN relaxation, 2 runs (18 atoms, 24 k-points): 36 s (5 steps) and 64 s (10 steps) on 4 vCPUs (AMD EPYC).", "r²SCAN relaxation (18 atoms, 120 k-points, 2 steps): 13 s on 16 vCPUs (AMD EPYC).", "r²SCAN single point with band energies (18 atoms, 24 k-points, bands at 52 k-points): 16 s on 16 vCPUs (AMD EPYC).", "r²SCAN single point with band energies (18 atoms, 24 k-points, bands at 5 k-points): 19 s on 4 vCPUs (AMD EPYC).", "r²SCAN+SOC single point with band energies, 2 runs (18 atoms, 20 k-points): 19 s (bands at 8 k-points) and 28 s (with a search for the band edges over many further k-points) on 16 vCPUs (AMD EPYC).", "Together these used 32 vCPU-minutes."]}}